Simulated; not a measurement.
{"formula": "Y2CuGa", "space_group": "Fm-3m", "property": "optical response and colour of a metal", "method": {"name": "r²SCAN", "program": "dft", "known_error": "In our tests on 21 metals, its reflectance near 633 nm missed the measured one by 4 percentage points in the median, but by 19 to 28 in copper, TiN and AuAl₂, and in an earlier test by 38 in VN."}, "notes": ["The spectrum is that of independent particles, without local fields or spin–orbit coupling. The free electrons' damping isn't calculated, but taken as 0.1 eV. The transitions between bands are smeared by 0.1 eV, and their lifetimes, which would smooth peaks and dips, are left out.", "A reflectance is a flat surface's at normal incidence, and the colour is that of its mirror reflection in daylight. They and ε are means over polarisations. The film is free-standing and has that mean ε, and the sunlight is AM1.5G. The sphere is far smaller than the wavelength, and a value for a range is a mean over photon energy. The dip is the lowest clear local minimum from 390 to 750 nm, and its place is only rough.", "r²SCAN puts the filled d bands of Cu too high, so any transitions from them begin too low, in a true metal by some tenths of an eV.", "The lowest plasmon is taken as the first energy at which ε₁ rises through zero with an ε₂ under 2, or under 5 if that zero is sharp. The strongest peak of energy loss can lie far higher. Over 8 eV ε₁ often grazes zero, so the plasmon can be many eV wide, and another zero could have counted. Its energy hasn't been tested against measurement."], "values": {"unscreened_plasma_energy_of_free_electrons_eV": 3.1, "lowest_plasmon_eV": 13.09, "interband_onset_eV": null, "reflectance_percent": {"450 nm": 48, "550 nm": 46, "633 nm": 51, "650 nm": 51}, "permittivity_at_633_nm": {"ε1": 1.4, "ε2": 18}, "dip_in_reflectance": {"wavelength_nm": 530, "reflectance_percent": 45}, "interband_ε2": {"0.5 eV": 30, "0.75 eV": 49, "1 eV": 20, "1.25 eV": 20, "1.5 eV": 23, "2 eV": 18, "3 eV": 13, "5 eV": 7.3}, "colour_CIELAB": {"L*": 74, "a*": 4, "b*": 0, "C*": 4}, "sunlight_absorbed_by_an_opaque_piece_percent": 48, "daylight_through_a_10_nm_film_percent": 29, "absorption_of_a_small_sphere_in_water_um2_per_um3": {"400 to 700 nm": 16, "700 to 1350 nm": 6.2}, "mean_interband_ε2_from_800_to_2500_nm": 30}, "structure": {"cell": {"a": 7.058}, "sites": [["Y", "8c", 0.25, 0.25, 0.25], ["Cu", "4a", 0, 0, 0], ["Ga", "4b", 0.5, 0.5, 0.5]], "relaxed_in": "r²SCAN", "starting_structure": "a calculated one from the Alexandria database"}, "ground_state": {"method": "r²SCAN", "program": "dft", "energy_above_hull_meV_per_atom": 44, "magnetic_order": "none"}, "notes_on_the_results": {"notes": ["The mean ε₁ first rises through zero at 0.45 eV, but with an ε₂ of 34 that is too damped to count as a plasmon. The lowest zero that is sharp, or has little loss, is the plasmon at 13.09 eV.", "Up to 8 eV, the mean ε₂ of the transitions between bands has local peaks of 56 at 0.7 eV and 24 at 1.4 eV. It is already over 1 at 0.3 eV, the lowest energy that is looked at, so no onset is given. A clear window, in which it stays under 1 just above the plasmon, is looked for only where the plasmon lies under 5 eV.", "The absorption of a small sphere of it in water has no strong, clear peak between 0.5 and 5 eV, but rises to 73 μm² per μm³ by 5 eV. The sphere's plasmon needs ε₁ near −3.5 and a small ε₂."]}, "run_times": {"this_property": ["r²SCAN single point with independent-particle optics (4 atoms, 9×9×9 k-mesh, 64 bands, k·p interpolation between the k-points): 20 s on 4 vCPUs (AMD EPYC)."]}}